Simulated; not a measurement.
{"formula": "Y5Ag4Zn", "space_group": "P4/mmm", "property": "plasma frequency and Fermi velocity", "method": {"name": "r²SCAN", "program": "The DFT code and BoltzTraP2 26.3.1", "known_error": "In our tests on 28 metals, its plasma frequencies missed the measured ones by 13% in the median and were mostly too high, most of all in the magnets Fe and FeSn, at 1.7 and 2.6 times the measured."}, "notes": ["BoltzTraP2 interpolated the bands from 242 irreducible k-points. The sums over the Fermi surface are at 300 K, without spin–orbit coupling. The plasma frequency is Drude's, unscreened. All electrons are taken to have one mean free path λ, which isn't calculated. Correlations that make electrons heavier are left out."], "structure": {"cell": {"a": 3.61, "c": 18.093}, "sites": [["Y", "1a", 0, 0, 0], ["Y", "2g", 0, 0, 0.2014], ["Y", "2g", 0, 0, 0.4033], ["Ag", "2h", 0.5, 0.5, 0.1003], ["Ag", "2h", 0.5, 0.5, 0.3033], ["Zn", "1d", 0.5, 0.5, 0.5]], "relaxed_in": "r²SCAN", "starting_structure": "a calculated one from the Open Quantum Materials Database"}, "values": {"plasma_frequency_eV": 4.17, "rms_fermi_velocity_1e5_m_per_s": 5.16, "resistivity_times_mean_free_path_1e-16_ohm_m2": 15.2, "lowest_plasma_frequency_eV": 3.7, "highest_plasma_frequency_eV": 4.38, "resistivity_times_mean_free_path_along_best_axis_1e-16_ohm_m2": 13.5, "resistivity_times_mean_free_path_along_worst_axis_1e-16_ohm_m2": 20.0}, "ground_state": {"method": "r²SCAN", "program": "dft", "energy_above_hull_meV_per_atom": 0, "magnetic_order": "none"}, "notes_on_the_results": {"notes": ["The plasma frequency is 4.38 eV in the ab plane and 3.70 along c, with a root mean square of 4.17. On their own k-mesh, these sums have 0.59 states per eV and atom at the Fermi level.", "The resistivity times λ is 13.5 × 10⁻¹⁶ Ω m² in the ab plane and 20.0 along c, with a harmonic mean of 15.2."]}, "run_times": {"this_property": ["r²SCAN single point with band energies (10 atoms, 256 k-points, bands at 45 k-points): 18 s on 4 vCPUs (AMD EPYC).", "r²SCAN single point with band energies, 4 runs (10 atoms, 256 k-points): from 10 s (bands at 108 k-points) to 21 s (bands at 320 k-points) on 16 vCPUs (AMD EPYC), summing to 60 s.", "BoltzTraP2, band interpolation and Boltzmann transport, 3 runs (10 atoms, 9 bands): from 6 s (45 irreducible k-points) to 9 s (108 irreducible k-points) on 4 vCPUs (AMD EPYC), summing to 22 s.", "Together these used 19 vCPU-minutes."]}}